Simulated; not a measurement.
{"formula": "MgAu5In2", "space_group": "I4/mmm", "property": "electric field gradients and quadrupole couplings", "method": {"name": "r²SCAN", "program": "dft", "known_error": "These runs use's own PAW data, which differ from the ground state's."}, "notes": ["The gradients are for atoms at rest. Vzz is the tensor's principal value of largest size. A coupling is the size of eQVzz/h, for the isotope's tabulated quadrupole moment Q (Stone, IAEA, INDC(NDS)-0833, 2021). A site's number counts its element's sites in the structure's order.", "Spin–orbit coupling is left out, which can move the gradients at and beside Au and In. In our tests it moved some heavy elements' by next to nothing, and Bi's in Bi₂Se₃ by over half."], "caution": "Some of these results are doubtful; see the notes after them.", "values": {"sites": {"Mg": {"Vzz_1e21_V_per_m2": 0.35, "asymmetry": 0.0, "isotope": "25Mg", "quadrupole_coupling_size_MHz": 1.7, "highest_NQR_line_MHz": 0.51}, "Au1": {"Vzz_1e21_V_per_m2": 4.97, "asymmetry": 0.0, "Vzz_axis": "along c", "isotope": "197Au", "quadrupole_coupling_size_MHz": 65.7, "highest_NQR_line_MHz": 32.9}, "Au2": {"Vzz_1e21_V_per_m2": -7.36, "asymmetry": 0.3, "Vzz_axis": "at right angles to c", "isotope": "197Au", "quadrupole_coupling_size_MHz": 97.3, "highest_NQR_line_MHz": 49.4}, "In": {"Vzz_1e21_V_per_m2": -1.14, "asymmetry": 0.0, "isotope": "115In", "quadrupole_coupling_size_MHz": 21.3, "highest_NQR_line_MHz": 3.56}}}, "structure": {"cell": {"a": 4.526, "c": 14.557}, "sites": [["Mg", "2a", 0, 0, 0], ["Au", "2b", 0, 0, 0.5], ["Au", "8g", 0, 0.5, 0.1204], ["In", "4e", 0, 0, 0.2531]], "relaxed_in": "r²SCAN", "starting_structure": "a calculated one from the Alexandria database"}, "ground_state": {"method": "r²SCAN", "program": "dft", "energy_above_hull_meV_per_atom": 109, "magnetic_order": "none"}, "notes_on_the_results": {"notes": ["At Au2, a coarser mesh of k-points changes the gradient by 5%.", "By Löwdin's projections in the DFT code, Au1's d orbitals hold 9.76 electrons, and dxy + dx²−y² − (dxz + dyz)/2 − dz² is +0.02, with z along the axis of Vzz; Au2's d orbitals hold 9.74 electrons, and dxy + dx²−y² − (dxz + dyz)/2 − dz² is +0.01, with z along the axis of Vzz. These counts move charge from anions to cations, so they compare only between sites with like neighbours, and to about 0.03 electron. A positive imbalance makes Vzz more positive, but uneven p orbitals, which aren't counted, often outweigh it.", "The gradient at Au1 and Au2 is less sure than the known error says. Those of linear gold(I) were 11 to 38% too small, and those of square-planar gold(III) up to 1.9 mm/s off, most of all where the measured one is near zero.", "At Mg and In, a coarser mesh of k-points may change the gradient by up to a quarter, or by 0.04 × 10²¹ V/m² where it is small.", "The remaining notes are on the crystal's structure and ground state.", "Started from a learned potential's guess instead, DFT relaxes the crystal into another form, with space group I4/mmm and 18.91 Å³ per atom, which is 10 meV per atom lower, and which the energy above the hull doesn't count."]}, "run_times": {"this_property": ["r²SCAN single point with electric field gradients (8 atoms, 2,700 k-points): 50 s on 4 vCPUs (Intel Xeon).", "r²SCAN single point with electric field gradients on a coarser k-mesh as a check (8 atoms, 1,200 k-points): 51 s on 4 vCPUs (Intel Xeon).", "r²SCAN single point (8 atoms, 576 k-points): 17 s on 4 vCPUs (AMD EPYC).", "Together these used 7.9 vCPU-minutes."]}}